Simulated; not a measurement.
{"formula": "ZnCo2O4", "space_group": "Fd-3m", "property": "infrared spectrum", "method": {"name": "r²SCAN+U (U = 2.3 eV on Co), from the harmonic vibrations at Γ and the Born charges", "program": "dft", "known_error": "In our tests of r²SCAN on 200 measured infrared and Raman lines of 41 crystals, half of the frequencies were within 1.6% and nine in ten within 7%, soft ones worst, but no intensity was compared with a measurement."}, "notes": ["By symmetry, the optical modes are A1g + Eg + 3T2g, seen in Raman spectra alone; 4T1u, seen in infrared spectra alone; and 2A2u + 2Eu + T1g + 2T2u, seen in neither.", "Only a few kinds of bond are examined in naming a mode's motion, so it may also stretch others.", "The lines are at their harmonic, transverse frequencies. Stability away from Γ wasn't calculated. Intensities are areas, averaged over directions and for a mole of the formula as it's written. A relative one has the largest as 100, and is null where symmetry forbids the line. Only the main shares of the kinetic energy are given.", "The remaining notes are on the crystal's structure and ground state.", "In a compound of low-spin Fe, Co or Ni without moments, the gap in r²SCAN+U can be too wide as well as too narrow."], "structure": {"origin_choice": 2, "cell": {"a": 8.068}, "sites": [["Zn", "8a", 0.125, 0.125, 0.125], ["Co", "16d", 0.5, 0.5, 0.5], ["O", "32e", 0.2638, 0.2638, 0.2638]], "relaxed_in": "r²SCAN+U (U = 2.3 eV on Co)", "starting_structure": "a guess, made by putting other elements into another crystal's structure, and relaxing or resizing it with learned potentials"}, "values": {"infrared_active_lines": 4, "strongest_line_cm-1": 581, "its_intensity_km_per_mol": 2127, "total_intensity_km_per_mol": 3094, "highest_polar_longitudinal_frequency_cm-1": 724, "lines": [{"frequency_cm-1": 186, "symmetry": "T2g", "relative_intensity": null, "raman_active": true, "kinetic_energy": "Zn 95%"}, {"frequency_cm-1": 203, "symmetry": "T1u", "relative_intensity": 6, "raman_active": false, "kinetic_energy": "Zn 64%, Co 26%"}, {"frequency_cm-1": 247, "symmetry": "T2u", "relative_intensity": null, "raman_active": false, "kinetic_energy": "Co 76%, O 24%"}, {"frequency_cm-1": 374, "symmetry": "Eu", "relative_intensity": null, "raman_active": false, "kinetic_energy": "Co 98%"}, {"frequency_cm-1": 396, "symmetry": "T1u", "relative_intensity": 6, "raman_active": false, "kinetic_energy": "Co 82%"}, {"frequency_cm-1": 476, "symmetry": "T1g", "relative_intensity": null, "raman_active": false, "kinetic_energy": "O 100%", "motion": "stretches Co–O"}, {"frequency_cm-1": 485, "symmetry": "A2u", "relative_intensity": null, "raman_active": false, "kinetic_energy": "Co 100%"}, {"frequency_cm-1": 509, "symmetry": "Eg", "relative_intensity": null, "raman_active": true, "kinetic_energy": "O 100%", "motion": "stretches Co–O"}, {"frequency_cm-1": 539, "symmetry": "Eu", "relative_intensity": null, "raman_active": false, "kinetic_energy": "O 98%", "motion": "stretches Co–O"}, {"frequency_cm-1": 540, "symmetry": "T2u", "relative_intensity": null, "raman_active": false, "kinetic_energy": "O 76%, Co 24%", "motion": "stretches Co–O"}, {"frequency_cm-1": 541, "symmetry": "T2g", "relative_intensity": null, "raman_active": true, "kinetic_energy": "O 97%", "motion": "stretches Co–O"}, {"frequency_cm-1": 581, "symmetry": "T1u", "relative_intensity": 100, "raman_active": false, "kinetic_energy": "O 71%, Co 29%", "motion": "stretches Co–O"}, {"frequency_cm-1": 642, "symmetry": "T2g", "relative_intensity": null, "raman_active": true, "kinetic_energy": "O 98%"}, {"frequency_cm-1": 678, "symmetry": "T1u", "relative_intensity": 33, "raman_active": false, "kinetic_energy": "O 83%, Co 16%", "motion": "stretches Co–O and Zn–O"}, {"frequency_cm-1": 706, "symmetry": "A2u", "relative_intensity": null, "raman_active": false, "kinetic_energy": "O 100%", "motion": "stretches Zn–O and Co–O"}, {"frequency_cm-1": 730, "symmetry": "A1g", "relative_intensity": null, "raman_active": true, "kinetic_energy": "O 100%", "motion": "stretches Zn–O and Co–O"}]}, "ground_state": {"method": "r²SCAN+U", "program": "dft", "energy_above_hull_meV_per_atom": 0, "magnetic_order": "none"}, "notes_on_the_results": {"notes": ["The Born charges, as means over directions and each element's atoms, are 2.25 for Zn, 2.36 for Co and −1.74 for O. A line's dipole needn't follow from the mean Born charges, since their principal values run from 1.68 to 3.71 for Co. A flat surface's strongest phonon polariton, at which the permittivity is −1, lies at 715 cm⁻¹, and most of its motion is that of lines of higher frequency than the one at 581 cm⁻¹.", "The remaining notes are on the crystal's structure and ground state.", "The crystal's relaxation began in space group I4_1/amd with 14 atoms in the primitive cell, and ended within 0.03 Å of the higher symmetry of space group Fd-3m."]}, "run_times": {"this_property": ["r²SCAN+U DFPT Γ-point phonons, permittivity and Born charges with their ground state (14 atoms, 5×5×5 k-mesh, further k-points of its own for the field's response): 44 s on 16 vCPUs (AMD EPYC)."]}}